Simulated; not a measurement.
{"material": "amorphous Ta₅₂Ba₁₉Ti₁₇W₁₂ oxide", "nominal_atomic_percent": {"Ba": 5.96, "O": 68.65, "Ta": 16.3, "Ti": 5.33, "W": 3.76}, "how_its_cells_were_made": "The learned potential PET-MAD-S 1.6 cooled 6 melts of about 98 atoms (starting temperature 4000 to 4400 K) at 88 to 98 K/ps, with its pressure corrected to DFT's, to 45% of their starting temperature, and then to 300 K in a few ps. VASP, in r²SCAN+rVV10 without spin, then relaxed each glass's atoms and volume at 0 K. Springs kept the hot anions from pairing. So fast a quench leaves more disorder than a real glass has, and the composition may really crystallise or unmix.", "cell": "Number 1 of 6. One cell's values scatter about the glass's.", "atoms_in_the_cell": {"Ba": 6, "O": 68, "Ta": 16, "Ti": 5, "W": 4}, "structure": {"method": "A learned potential's quench, last relaxed in r²SCAN+rVV10 by our DFT code.", "cubic_cell_side_angstrom": 11.428, "positions_angstrom": {"Ba": [[9.34, 9.88, 5.05], [1.04, 2.34, 8.82], [4.21, 4.81, 7.65], [9.09, 8.38, 9.07], [5.41, 4.02, 2.85], [3.27, 0.24, 0.72]], "O": [[7.02, 8.5, 6.87], [6.29, 3.53, 6.73], [4.13, 3.17, 9.71], [11.41, 10.61, 8.22], [0.47, 5.47, 5.39], [1.95, 0.6, 3.52], [1.44, 0.2, 10.32], [0.29, 8.12, 9.73], [4.58, 0.32, 3.01], [4.47, 6.34, 1.77], [6.29, 7.43, 0.3], [1.46, 6.46, 7.86], [6.69, 7.02, 9.22], [9.99, 2.33, 9.79], [0.51, 2.91, 4.22], [8.95, 0.73, 0.35], [11.21, 11.1, 1.95], [0.27, 4.58, 10.07], [10.34, 5.92, 2.79], [1.09, 2.02, 1.42], [8.51, 1.58, 5.33], [6.57, 4.4, 9.33], [4.03, 8.98, 0.66], [6.08, 0.45, 7.13], [9.58, 4.01, 4.76], [7.59, 5.83, 7.06], [7.06, 5.1, 4.69], [5.89, 11.11, 0.84], [10.07, 3.55, 0.77], [5.84, 9.43, 9.73], [9.34, 4.55, 8.56], [8.07, 3.92, 2.51], [10.59, 7.99, 6.91], [0.1, 8.09, 4.39], [8.09, 9.52, 0.06], [9.92, 8.75, 2.0], [7.57, 6.34, 2.3], [3.18, 5.59, 4.94], [3.58, 0.31, 5.88], [5.59, 7.03, 4.07], [10.94, 0.61, 4.71], [2.57, 6.6, 11.03], [4.55, 9.31, 4.89], [4.85, 2.33, 0.75], [4.54, 9.7, 7.53], [8.73, 5.79, 10.84], [2.28, 8.12, 5.98], [8.52, 7.21, 4.65], [10.01, 1.94, 2.83], [5.39, 2.04, 4.84], [1.15, 7.65, 1.47], [7.1, 1.56, 2.42], [8.59, 11.1, 9.09], [7.74, 2.94, 11.21], [5.85, 4.68, 0.2], [10.78, 2.48, 6.78], [2.99, 7.88, 3.2], [3.94, 7.27, 8.8], [3.1, 3.06, 3.87], [2.38, 9.31, 9.51], [5.04, 7.03, 6.49], [10.66, 10.09, 10.94], [8.01, 2.22, 7.93], [2.24, 3.43, 6.6], [6.34, 9.15, 2.3], [6.32, 1.47, 9.93], [6.61, 11.0, 4.69], [8.46, 10.75, 2.59]], "Ta": [[0.62, 7.19, 6.2], [3.12, 7.5, 1.26], [9.99, 4.22, 10.39], [11.14, 7.59, 2.65], [5.51, 8.21, 8.21], [1.87, 4.16, 5.0], [6.79, 1.82, 6.15], [6.61, 11.21, 2.79], [6.21, 9.4, 0.13], [8.66, 2.44, 1.42], [3.63, 1.25, 4.28], [3.76, 7.62, 4.88], [6.94, 6.84, 5.66], [2.05, 7.41, 9.41], [8.3, 1.32, 9.67], [8.66, 5.31, 3.65]], "Ti": [[5.05, 10.62, 6.1], [9.46, 10.41, 0.99], [6.94, 5.91, 10.69], [7.72, 4.18, 7.94], [6.14, 7.32, 2.27]], "W": [[0.33, 1.17, 2.73], [10.27, 2.29, 5.14], [0.64, 10.13, 9.74], [5.58, 3.0, 10.72]]}}, "density": {"method": "The volume that VASP's r²SCAN+rVV10 gave after the learned potential's quench.", "known_error": "It was 4% from the measured density (root mean square) in 45 oxide glasses and dense films.", "g_per_cm3": 6.43}, "thermal_conductivity": {"method": "Calculated by the harmonic theory of Allen and Feldman, in r²SCAN+rVV10 without spin, by our plane-wave PAW DFT code. That relaxed the cell's atoms again at its volume, to 0.003 eV/Å, and found its force constants by perturbation theory, at 500 eV and Γ. They were interpolated to 4×4×4 wavevectors, with the long-ranged forces of the Born charges. A mode's diffusivity sums its couplings to the others by the heat flux, and we gave that sum's delta function a Gaussian's standard deviation of 1.1 meV, which is four spacings of the lower half of the modes. The modes have Bose–Einstein statistics, and the structure is frozen at every temperature. Anharmonicity, the long free paths of sound waves, any electrons' heat and a film's interfaces are left out.", "known_error": "It usually reads low, and it failed its check on films. For about 55 bulk oxide glasses at room temperature, it gave a median 0.8 of the measured value, and 0.65 to 1.1 for eight in ten. About a quarter of those were measured as diffusivities, which we multiplied by our own heat capacities. For 19 oxide and nitride films the median was 0.8 too, but that range was 0.5 to 1.6, and it predicted the changes between one laboratory's films no better than assuming none. In–Zn and In–Ga–Zn oxides read 0.45 to 0.75, and no oxide of Hf or Zr could be checked. Other temperatures are nearly unchecked, and the cold values can be much lower still, as Si₃N₄'s was at 100 K.", "cautions": ["Some of these results are doubtful; see the notes after them."], "at_300_k_w_per_m_k": 0.578, "along_x_y_and_z_at_300_k_w_per_m_k": [0.565, 0.56, 0.609], "by_temperature_w_per_m_k": {"100 K": 0.315, "150 K": 0.413, "200 K": 0.485, "250 K": 0.538, "300 K": 0.578, "400 K": 0.631, "500 K": 0.663, "600 K": 0.682}, "notes_on_the_results": {"cautions": ["In this cell, some interpolated modes away from Γ are imaginary, and are left out."]}}, "dielectric_response": {"method": "Perturbation theory in r²SCAN+rVV10 by our DFT code, on a shifted 2×2×2 mesh, with the ions' part from the harmonic modes at Γ. One soft mode can dominate that part in a cell.", "known_error": "These weren't themselves checked against measurements. In 356 oxide cells both constants were a median 2% above those of a method in VASP, whose static constant erred by about 25% against measured oxides. That one was 1.6 to 1.8 times too high for five of nine films with much La or Zr, and only 0.4 to 0.6 of the four highest measured constants, those of Nb₂O₅, SrTa₂O₆, LaLuO₃ and a bismuth borate.", "electronic_dielectric_constant": 3.97, "static_dielectric_constant": 20.0, "mean_born_charges_e": {"Ba": 2.9, "O": -2.34, "Ta": 5.9, "Ti": 5.12, "W": 5.48}}, "run_times": ["r²SCAN+rVV10 relaxation, perturbation theory with a field and Allen–Feldman sums in our DFT code (99 atoms): 631 s on 16 vCPUs (AMD EPYC)."]}